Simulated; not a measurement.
{"formula": "HfNiSn", "space_group": "F-43m", "property": "electronic permittivity and Born charges", "method": {"name": "HSE06 perturbation theory, with the ions held, on the structure from r²SCAN", "program": "dft", "known_error": "In our tests of HSE06 on 19 crystals without moments, the electronic permittivity was typically 2% from the measured one, and at worst 35% too low."}, "notes": ["The indices and the reflectance, at normal incidence, hold well below the gap and above the vibrations, and the polarisability is by Clausius and Mossotti's relation.", "The structure's stability wasn't tested in HSE06.", "The values leave out spin–orbit coupling.", "The remaining notes are on the crystal's structure and ground state.", "In an intermetallic compound, boride, carbide or silicide of a transition metal, the gap in r²SCAN can be too wide as well as too narrow."], "caution": "Some of these results are doubtful; see the notes after them.", "values": {"electronic_permittivity": 17.9, "refractive_index": 4.23, "principal_refractive_indices": [4.229, 4.229, 4.229], "birefringence": 0.0, "reflectance_below_the_gap": 0.381, "electronic_polarisability_Å3_per_formula_unit": 11.4, "electronic_permittivity_tensor": [[17.9, 0, 0], [0, 17.9, 0], [0, 0, 17.9]], "born_charges_e": [{"site": "Hf", "mean": 2.85}, {"site": "Ni", "mean": -3.51}, {"site": "Sn", "mean": 0.65}]}, "structure": {"cell": {"a": 6.077}, "sites": [["Hf", "4a", 0, 0, 0], ["Ni", "4c", 0.25, 0.25, 0.25], ["Sn", "4b", 0.5, 0.5, 0.5]], "relaxed_in": "r²SCAN", "starting_structure": "a calculated one from the Materials Project"}, "ground_state": {"method": "r²SCAN", "program": "dft", "energy_above_hull_meV_per_atom": 0, "magnetic_order": "none"}, "notes_on_the_results": {"notes": ["Where the gap without exact exchange is narrow or closed, as it is here, HSE06's electronic permittivity can be far off.", "The remaining notes are on the crystal's structure and ground state.", "Learned potentials relaxed some other structures of this formula and put them higher, and DFT didn't calculate them, so one may still be lower."]}, "run_times": {"this_property": ["HSE06 single point (3 atoms, 5×5×5 k-mesh): 7 s on 16 vCPUs (AMD EPYC).", "HSE06 DFPT permittivity and Born charges with their ground state (3 atoms, 5×5×5 k-mesh, 6×6×6 k-mesh for the field's response in a reduced basis, 10×10×10 k-mesh for the sum of the electric susceptibility, 3×3×3 k-mesh for the exact exchange in that response): 80 s on 16 vCPUs (AMD EPYC).", "Together these used 23 vCPU-minutes."]}}